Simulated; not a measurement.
{"material": "amorphous SiO₂/largely crystalline HfO₂ with an oxide layer of 50% Mg and 50% Sm", "family": "dipole layers between amorphous silica and largely crystalline hafnia", "design": {"dopant": "Mg", "codopant": "Sm", "share": 50}, "added_cations_1e14_per_cm2": {"Mg": 3.63, "Sm": 3.63}, "method": "Learned potentials made this structure. NEP89 quenched the two films, and PET-MAD relaxed them, and then, with every mass set to 25 u, melted the middle of the stack at 5000 K, held it at 3200 K for 4.5 ps, cooled it to 1400 K in 9 ps and then to 100 K, and relaxed it. r²SCAN in our DFT code at 500 eV (PAW, Γ point, dipole correction) then relaxed it for up to 12 steps, towards 0.12 eV/Å. Atoms tagged 0 stayed where the potentials put them, and those tagged 2 moved as one body. The undoped stacks' and crystalline oxides' values were calculated beforehand in our DFT code, with the same PAW files. A threshold shift is the vacuum step of a blank, which is the same stack with a layer of HfO₂, less this stack's. The learned potential is poor for open 4f shells, so it melted Y in place of Sm, and only the DFT relaxation tells the two apart. There Sm is trivalent, with its 4f electrons held in the core, so their levels are left out of the gap.", "check_against_measurements": "This method missed its check: for six elements, differences between mean shifts were 0.32 V off, where 0.25 was allowed and predicting no change gives 0.44. That supports a large change's direction, and not its size. The other quantities are unchecked. No measured shift was compared for Sm.", "limits": "There is no silicon channel, gate metal or fixed charge, and the layer was put at the interface by hand. The potentials have no explicit long-range electrostatics. PET-MAD's energies favour large dipoles more than r²SCAN's do, so it probably exaggerates differences between layers. The slab's free faces can set its gap. The melt's height is fixed by an assumed volume for each oxide, which the added thickness mostly repeats.", "note": "This is one small glass. Its step scatters from glass to glass by 0.6 to 1.2 V, depending on the layer, so only the mean of many is a prediction. A state's shares are as our DFT code divides it among the atoms, and another division would give other shares.", "caution": "Some of these results are doubtful; see the notes after them.", "zero_of_the_shifts": "The blank only adds HfO₂ to HfO₂, which should shift nothing, yet its vacuum step lies 0.26 ± 0.05 V from that of the stack with no layer, for an unknown cause. So the zero of these shifts is unsure by about that much, and those from the blank were mostly more negative than the measured ones.", "threshold_shift_of_all_cells_V": {"mean": -0.436, "standard_error": 0.072, "cells": 128, "mean_from_the_stack_with_no_layer": -0.172}, "r2SCAN": {"vacuum_step_hafnia_less_silica_eV": -0.648, "slab_gap_eV": 4.166, "highest_filled_state_shares": {"O": 0.95, "Si": 0.0, "Hf": 0.05, "Mg": 0.0, "Sm": 0.0}, "lowest_empty_state_shares": {"O": 0.48, "Si": 0.02, "Hf": 0.13, "Mg": 0.01, "Sm": 0.37}, "threshold_shift_V": -0.74, "largest_force_left_eV_per_angstrom": 0.239, "dopants": {"Mg": {"effective_coordination_number": 4.63, "oxygen_bond_angstrom": 2.044, "share_of_its_oxygens_on_Si": 0.65, "share_of_its_oxygens_on_Hf": 0.71}, "Sm": {"effective_coordination_number": 5.66, "oxygen_bond_angstrom": 2.354, "share_of_its_oxygens_on_Si": 0.57, "share_of_its_oxygens_on_Hf": 0.67}}, "Si_O_Si_bridges": 39, "oxygens_on_one_Si": 18, "O_O_bonds": 0}, "structure_from_the_learned_potentials": {"cell_angstrom": [10.5, 10.5, 29.0], "elements": "O O O Si O O Si Si O O O O O O Si O O Si Si O O O Si O O Si Si Si Si O O O Si Si O O O O O O O O O Si O Si O O O O O O Si Si Si O Si O Si O Si O O Si O Si Si O O O O O O O Hf O O O Hf O O O Hf O O O O Hf Hf Hf O Hf Hf Hf O Hf Hf O Hf O Hf Hf O O O Hf Hf O O O O O Hf O O O Hf O O O Hf Hf O Hf O Hf Hf O O O O O O O O O Hf O O O O O O O Mg Sm O O Mg O O O O Mg O O O Sm Mg O Sm Sm", "tags": "001010111011001110000110000011110101011110001100110011000111111100001100212122211211121222112121112111212212211112122212222121111112221122221212111111111111111111", "positions_angstrom": [[1.993, 1.491, 9.054], [4.124, 2.274, 7.657], [0.646, 10.48, 11.58], [9.264, 4.665, 6.133], [8.538, 8.879, 10.158], [5.684, 2.677, 5.626], [4.582, 10.228, 9.7], [3.719, 4.307, 11.284], [8.226, 0.794, 10.58], [8.797, 4.752, 7.687], [7.38, 8.656, 12.395], [0.717, 5.866, 10.101], [2.145, 7.383, 8.117], [10.11, 0.345, 8.809], [6.518, 5.508, 10.807], [2.415, 8.774, 12.471], [3.369, 3.723, 9.827], [0.971, 0.713, 8.047], [4.201, 2.12, 6.051], [4.209, 0.537, 5.689], [8.827, 8.846, 6.142], [0.432, 6.865, 12.704], [8.721, 10.287, 9.384], [0.707, 1.694, 6.764], [6.186, 9.282, 6.122], [2.077, 8.446, 6.884], [9.853, 7.606, 6.452], [4.667, 9.713, 6.51], [5.171, 1.828, 11.64], [1.102, 1.893, 13.873], [7.518, 5.21, 12.048], [6.72, 4.682, 9.406], [0.854, 7.152, 9.082], [5.718, 4.092, 15.69], [7.365, 2.613, 7.756], [4.135, 2.99, 12.146], [4.688, 10.034, 8.098], [0.819, 9.91, 14.445], [8.035, 10.192, 14.476], [0.973, 8.362, 10.156], [5.3, 0.632, 12.647], [10.065, 7.369, 8.079], [2.804, 2.816, 5.478], [7.881, 3.848, 8.674], [6.6, 2.677, 11.516], [8.153, 2.328, 11.077], [1.689, 9.894, 7.489], [1.978, 3.761, 7.755], [10.478, 4.505, 12.401], [6.749, 7.032, 10.365], [3.549, 8.567, 6.209], [7.71, 10.076, 8.146], [1.656, 0.772, 14.946], [0.942, 5.606, 11.718], [2.926, 2.761, 8.624], [8.186, 3.61, 5.46], [1.425, 3.113, 6.37], [4.827, 1.289, 10.132], [7.085, 8.519, 10.814], [8.858, 2.475, 12.511], [7.334, 8.81, 14.028], [6.8, 4.651, 16.81], [6.396, 2.807, 14.979], [1.752, 9.418, 11.115], [9.304, 6.249, 5.716], [7.235, 2.443, 6.134], [7.643, 9.903, 6.535], [7.726, 0.898, 5.844], [8.755, 3.238, 9.898], [4.969, 5.32, 11.238], [0.268, 4.088, 5.799], [0.856, 7.983, 5.901], [8.377, 4.682, 23.488], [9.706, 8.021, 19.83], [1.833, 2.929, 23.112], [9.453, 4.659, 19.872], [8.375, 1.183, 23.484], [0.362, 9.931, 21.726], [9.748, 8.18, 22.013], [10.007, 9.73, 17.882], [9.292, 2.1, 14.976], [0.36, 2.932, 21.725], [1.39, 7.97, 14.208], [3.144, 9.81, 10.302], [9.024, 6.599, 17.565], [3.084, 9.937, 21.529], [4.418, 8.165, 19.741], [1.834, 9.93, 23.114], [1.834, 6.429, 23.108], [7.084, 6.43, 23.116], [1.579, 0.653, 19.354], [0.506, 1.693, 18.138], [4.5, 8.182, 22.01], [3.071, 9.944, 19.48], [3.128, 8.182, 23.48], [5.84, 8.775, 18.152], [8.307, 6.33, 19.509], [3.224, 0.544, 14.925], [7.08, 2.93, 23.112], [6.493, 2.38, 18.243], [8.079, 3.094, 19.361], [7.873, 6.168, 15.999], [0.685, 1.181, 23.54], [5.798, 9.388, 10.384], [3.128, 4.68, 23.478], [9.748, 1.18, 22.013], [8.633, 9.787, 19.323], [5.937, 8.184, 23.54], [5.61, 2.929, 21.722], [4.294, 10.098, 17.788], [8.74, 4.867, 14.595], [1.123, 1.078, 16.427], [10.424, 3.554, 14.244], [3.086, 6.432, 21.524], [9.189, 2.635, 17.722], [5.612, 6.432, 21.726], [4.495, 1.18, 22.012], [0.687, 4.683, 23.538], [3.906, 6.188, 17.45], [8.336, 9.931, 21.529], [7.083, 9.93, 23.112], [9.746, 4.681, 22.013], [8.378, 8.18, 23.486], [2.369, 4.692, 16.997], [0.687, 8.178, 23.539], [3.083, 6.535, 19.362], [0.301, 7.836, 17.867], [7.192, 8.155, 19.478], [0.609, 7.523, 15.968], [9.283, 1.206, 19.815], [6.974, 4.89, 19.415], [8.334, 6.43, 21.53], [0.362, 6.43, 21.718], [5.936, 4.68, 23.537], [4.324, 1.048, 19.94], [4.16, 4.891, 19.768], [4.499, 4.68, 22.008], [5.934, 1.18, 23.539], [3.081, 2.926, 21.525], [3.126, 1.182, 23.488], [5.645, 5.389, 14.733], [8.332, 2.934, 21.528], [1.958, 8.321, 18.896], [5.614, 9.932, 21.72], [7.336, 3.696, 13.387], [7.784, 1.47, 16.287], [3.215, 7.773, 14.755], [4.37, 3.746, 16.591], [4.818, 7.034, 15.508], [2.487, 5.147, 11.928], [8.23, 7.482, 14.456], [6.338, 7.378, 16.827], [1.221, 4.466, 15.434], [5.423, 4.952, 18.281], [1.417, 5.886, 18.32], [2.077, 3.034, 18.003], [5.817, 8.613, 14.528], [4.136, 9.657, 13.613], [8.973, 6.148, 13.029], [7.228, 10.206, 17.874], [4.372, 1.874, 18.032], [9.776, 0.532, 13.183]]}, "structure_after_r2SCAN": {"cell_angstrom": [10.5, 10.5, 29.0], "elements": "O O O Si O O Si Si O O O O O O Si O O Si Si O O O Si O O Si Si Si Si O O O Si Si O O O O O O O O O Si O Si O O O O O O Si Si Si O Si O Si O Si O O Si O Si Si O O O O O O O Hf O O O Hf O O O Hf O O O O Hf Hf Hf O Hf Hf Hf O Hf Hf O Hf O Hf Hf O O O Hf Hf O O O O O Hf O O O Hf O O O Hf Hf O Hf O Hf Hf O O O O O O O O O Hf O O O O O O O Mg Sm O O Mg O O O O Mg O O O Sm Mg O Sm Sm", "tags": "001010111011001110000110000011110101011110001100110011000111111100001100212122211211121222112121112111212212211112122212222121111112221122221212111111111111111111", "positions_angstrom": [[1.993, 1.491, 9.054], [4.124, 2.274, 7.657], [0.762, 10.408, 11.57], [9.264, 4.665, 6.133], [8.595, 8.787, 10.077], [5.684, 2.677, 5.626], [4.634, 10.141, 9.711], [3.779, 4.223, 11.293], [8.236, 0.682, 10.566], [8.797, 4.752, 7.687], [7.66, 8.802, 12.395], [0.764, 5.793, 10.014], [2.145, 7.383, 8.117], [10.11, 0.345, 8.809], [6.568, 5.417, 10.86], [2.475, 8.604, 12.469], [3.43, 3.686, 9.82], [0.971, 0.713, 8.047], [4.201, 2.12, 6.051], [4.209, 0.537, 5.689], [8.827, 8.846, 6.142], [0.439, 6.662, 12.6], [8.746, 10.223, 9.356], [0.707, 1.694, 6.764], [6.186, 9.282, 6.122], [2.077, 8.446, 6.884], [9.853, 7.606, 6.452], [4.667, 9.713, 6.51], [5.174, 1.701, 11.677], [1.128, 1.47, 13.91], [7.593, 4.946, 12.002], [6.737, 4.708, 9.394], [0.854, 7.152, 9.082], [5.718, 3.608, 15.519], [7.365, 2.613, 7.756], [4.161, 2.896, 12.149], [4.688, 10.034, 8.098], [0.847, 9.5, 14.464], [8.035, 9.713, 14.714], [0.976, 8.304, 10.186], [5.208, 0.504, 12.694], [10.065, 7.369, 8.079], [2.804, 2.816, 5.478], [7.881, 3.848, 8.674], [6.638, 2.495, 11.558], [8.188, 2.22, 11.047], [1.689, 9.894, 7.489], [1.978, 3.761, 7.755], [10.57, 4.28, 12.244], [6.836, 6.973, 10.619], [3.549, 8.567, 6.209], [7.71, 10.076, 8.146], [1.485, 0.405, 15.105], [0.988, 5.442, 11.609], [2.926, 2.761, 8.624], [8.186, 3.61, 5.46], [1.425, 3.113, 6.37], [4.85, 1.196, 10.16], [7.187, 8.497, 10.855], [8.982, 2.288, 12.428], [7.381, 8.435, 13.994], [6.824, 4.187, 16.623], [6.421, 2.356, 14.793], [1.834, 9.311, 11.136], [9.304, 6.249, 5.716], [7.235, 2.443, 6.134], [7.643, 9.903, 6.535], [7.726, 0.898, 5.844], [8.734, 3.169, 9.875], [5.024, 5.234, 11.277], [0.268, 4.088, 5.799], [0.856, 7.983, 5.901], [8.58, 3.86, 23.345], [9.899, 7.193, 19.721], [2.036, 2.107, 22.969], [9.597, 3.831, 19.74], [8.578, 0.361, 23.34], [0.564, 9.108, 21.584], [9.951, 7.357, 21.87], [10.095, 8.841, 17.734], [9.241, 1.759, 14.799], [0.562, 2.109, 21.582], [1.446, 7.598, 14.16], [3.2, 9.681, 10.282], [9.164, 5.857, 17.423], [3.287, 9.115, 21.386], [4.611, 7.399, 19.608], [2.037, 9.108, 22.971], [2.037, 5.607, 22.965], [7.287, 5.608, 22.973], [2.008, 0.06, 18.801], [0.562, 1.278, 18.229], [4.703, 7.36, 21.867], [3.247, 9.15, 19.326], [3.331, 7.36, 23.337], [6.008, 8.126, 18.066], [8.506, 5.568, 19.375], [3.063, 0.286, 15.439], [7.283, 2.107, 22.97], [6.382, 1.911, 18.136], [8.042, 2.397, 19.337], [7.953, 5.696, 15.878], [0.888, 0.359, 23.397], [5.881, 9.31, 10.368], [3.331, 3.857, 23.335], [9.95, 0.358, 21.87], [8.827, 9.012, 19.191], [6.14, 7.362, 23.397], [5.813, 2.107, 21.579], [4.405, 9.283, 17.601], [8.811, 4.478, 14.455], [0.598, 0.667, 16.42], [10.448, 3.151, 14.032], [3.289, 5.61, 21.381], [9.144, 2.023, 17.743], [5.815, 5.61, 21.583], [4.698, 0.357, 21.87], [0.89, 3.861, 23.395], [4.007, 5.571, 17.285], [8.538, 9.108, 21.386], [7.286, 9.108, 22.969], [9.949, 3.858, 21.87], [8.581, 7.358, 23.343], [2.479, 4.147, 16.734], [0.89, 7.355, 23.396], [3.282, 5.774, 19.195], [0.466, 7.051, 17.765], [7.4, 7.351, 19.288], [0.7, 6.888, 15.82], [9.632, 0.399, 19.694], [7.102, 4.189, 19.351], [8.537, 5.608, 21.387], [0.565, 5.608, 21.575], [6.138, 3.858, 23.394], [4.568, 0.184, 19.788], [4.287, 4.081, 19.602], [4.702, 3.858, 21.865], [6.137, 0.358, 23.396], [3.284, 2.104, 21.382], [3.329, 0.36, 23.345], [5.649, 4.88, 14.522], [8.535, 2.112, 21.385], [2.085, 7.562, 18.861], [5.817, 9.109, 21.577], [7.331, 3.462, 13.36], [7.782, 0.996, 16.222], [3.262, 7.432, 14.724], [4.396, 3.164, 16.391], [4.907, 6.592, 15.271], [2.542, 5.077, 11.892], [8.229, 7.056, 14.278], [6.463, 6.96, 16.541], [1.278, 4.039, 15.208], [5.6, 3.912, 18.196], [1.557, 5.183, 18.182], [2.104, 2.523, 17.787], [5.817, 8.176, 14.223], [4.073, 9.527, 13.833], [9.091, 5.787, 12.941], [7.337, 9.622, 17.963], [4.113, 1.154, 17.841], [9.651, 0.128, 13.101]]}, "notes_on_the_results": {"known_limit": "Where our DFT code holds a lanthanide's 4f shell in the core, it uses pslibrary's PAW files with an added f projector. That projector was set by agreement with VASP, so a repeat in VASP isn't wholly independent. "}, "run_times": ["melt and quench of 2 cells with the learned potential PET-MAD, 64 runs (162 atoms): 2,073 to 5,385 s each on 4 vCPUs (AMD EPYC, Intel Xeon).", "r²SCAN relaxation in our DFT code, 128 runs (162 atoms): 126 to 837 s each on 16 vCPUs (AMD EPYC, Intel Xeon).", "HSE06 single point in our DFT code, 4 runs (162 atoms): 454 to 574 s each on 16 vCPUs (AMD EPYC)."]}